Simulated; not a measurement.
{"series": "Responses to fields and strains: Fluorite oxides with 2 Ce on cation sites, in a cell of 32 formula units, as a (001) film at +1% strain", "what_changes": "the host", "about": "These values are gathered from the members' own records, and the series may have further members that aren't given here. A pair of members is compared in the methods that have both. The methods disagree on it if two put it in opposite orders, each by more than any stated margin, and it's otherwise too close to tell if one is within that margin. Signs are counted likewise. A percentage is null where the mean size is within the margin. Agreement between methods doesn't show that they're right.", "quantities": [{"quantity": "the polar phase's static permittivity normal to the film", "methods_and_checks": ["DFT, for one domain at 0 K, from structures that the learned potential PET-MAD proposed. Each functional has its own relaxations. Against measurements, the static permittivity of stress-free cells in r²SCAN+rVV10 had errors of −31 to +145% (8 values) in HfO2 and its alloys and −11 to +27% (6 values) in ZrO2 and its alloys."], "members": [{"member": "Hf0.5Zr0.5O2", "r²SCAN+rVV10": 26.3, "r²SCAN": 27.3, "PBEsol": 27.3, "LDA": 25.5}, {"member": "HfO2", "r²SCAN+rVV10": 23.6, "r²SCAN": 24.6, "PBEsol": 24.7, "LDA": 23.2}, {"member": "ZrO2", "r²SCAN+rVV10": 29.6, "r²SCAN": 30.7, "PBEsol": 30.5, "LDA": 28.3}], "agreement": {"margin": 0.3, "all methods": {"on_each_member's_sign": {"agree": 3, "disagree": 0}, "on_each_pair's_order": {"agree": 3, "disagree": 0}}, "r²SCAN against r²SCAN+rVV10": {"on_each_member's_sign": {"agree": 3, "disagree": 0}, "on_each_pair's_order": {"agree": 3, "disagree": 0}, "mean_difference": 1.03, "mean_absolute_difference_as_percent_of_the_mean_size": 3.9, "mean_absolute_difference_in_changes_between_members_as_percent_of_their_mean_size": 1.7}, "PBEsol against r²SCAN+rVV10": {"on_each_member's_sign": {"agree": 3, "disagree": 0}, "on_each_pair's_order": {"agree": 3, "disagree": 0}, "mean_difference": 1.0, "mean_absolute_difference_as_percent_of_the_mean_size": 3.8, "mean_absolute_difference_in_changes_between_members_as_percent_of_their_mean_size": 3.3}, "LDA against r²SCAN+rVV10": {"on_each_member's_sign": {"agree": 3, "disagree": 0}, "on_each_pair's_order": {"agree": 3, "disagree": 0}, "mean_difference": -0.833, "mean_absolute_difference_as_percent_of_the_mean_size": 3.1, "mean_absolute_difference_in_changes_between_members_as_percent_of_their_mean_size": 15.0}}}, {"quantity": "the polar phase's e33, in C/m²", "methods_and_checks": ["DFT, for one domain at 0 K, from structures that the learned potential PET-MAD proposed. Each functional has its own relaxations. Signs are for an axis along the polarisation, as counted from the fluorite structure. This quantity wasn't checked against measurements in HfO2 or ZrO2."], "members": [{"member": "Hf0.5Zr0.5O2", "r²SCAN+rVV10": -1.91, "r²SCAN": -1.78, "PBEsol": -1.81, "LDA": -1.96}, {"member": "HfO2", "r²SCAN+rVV10": -1.78, "r²SCAN": -1.69, "PBEsol": -1.71, "LDA": -1.82}, {"member": "ZrO2", "r²SCAN+rVV10": -2.08, "r²SCAN": -1.9, "PBEsol": -1.96, "LDA": -2.16}], "agreement": {"margin": 0.015, "all methods": {"on_each_member's_sign": {"agree": 3, "disagree": 0}, "on_each_pair's_order": {"agree": 3, "disagree": 0}}, "r²SCAN against r²SCAN+rVV10": {"on_each_member's_sign": {"agree": 3, "disagree": 0}, "on_each_pair's_order": {"agree": 3, "disagree": 0}, "mean_difference": 0.133, "mean_absolute_difference_as_percent_of_the_mean_size": 6.9, "mean_absolute_difference_in_changes_between_members_as_percent_of_their_mean_size": 30.0}, "PBEsol against r²SCAN+rVV10": {"on_each_member's_sign": {"agree": 3, "disagree": 0}, "on_each_pair's_order": {"agree": 3, "disagree": 0}, "mean_difference": 0.0967, "mean_absolute_difference_as_percent_of_the_mean_size": 5.0, "mean_absolute_difference_in_changes_between_members_as_percent_of_their_mean_size": 16.7}, "LDA against r²SCAN+rVV10": {"on_each_member's_sign": {"agree": 3, "disagree": 0}, "on_each_pair's_order": {"agree": 3, "disagree": 0}, "mean_difference": -0.0567, "mean_absolute_difference_as_percent_of_the_mean_size": 2.9, "mean_absolute_difference_in_changes_between_members_as_percent_of_their_mean_size": 13.3}}}, {"quantity": "the polar phase's d33 with its plane clamped, in pm/V", "methods_and_checks": ["DFT, for one domain at 0 K, from structures that the learned potential PET-MAD proposed. Each functional has its own relaxations. Signs are for an axis along the polarisation, as counted from the fluorite structure. This quantity wasn't checked against measurements in HfO2 or ZrO2."], "members": [{"member": "Hf0.5Zr0.5O2", "r²SCAN+rVV10": -5.29, "r²SCAN": -4.87, "PBEsol": -5.2, "LDA": -5.49}, {"member": "HfO2", "r²SCAN+rVV10": -4.75, "r²SCAN": -4.48, "PBEsol": -4.74, "LDA": -4.89}, {"member": "ZrO2", "r²SCAN+rVV10": -5.94, "r²SCAN": -5.34, "PBEsol": -5.76, "LDA": -6.21}], "agreement": {"margin": 0.05, "all methods": {"on_each_member's_sign": {"agree": 3, "disagree": 0}, "on_each_pair's_order": {"agree": 3, "disagree": 0}}, "r²SCAN against r²SCAN+rVV10": {"on_each_member's_sign": {"agree": 3, "disagree": 0}, "on_each_pair's_order": {"agree": 3, "disagree": 0}, "mean_difference": 0.43, "mean_absolute_difference_as_percent_of_the_mean_size": 8.1, "mean_absolute_difference_in_changes_between_members_as_percent_of_their_mean_size": 27.7}, "PBEsol against r²SCAN+rVV10": {"on_each_member's_sign": {"agree": 3, "disagree": 0}, "on_each_pair's_order": {"agree": 3, "disagree": 0}, "mean_difference": 0.0933, "mean_absolute_difference_as_percent_of_the_mean_size": 1.8, "mean_absolute_difference_in_changes_between_members_as_percent_of_their_mean_size": 14.3}, "LDA against r²SCAN+rVV10": {"on_each_member's_sign": {"agree": 3, "disagree": 0}, "on_each_pair's_order": {"agree": 3, "disagree": 0}, "mean_difference": -0.203, "mean_absolute_difference_as_percent_of_the_mean_size": 3.8, "mean_absolute_difference_in_changes_between_members_as_percent_of_their_mean_size": 10.9}}}, {"quantity": "the monoclinic phase's static permittivity normal to the film, with its long axis (when stress-free) along the film's normal and its twofold axis in the film's plane", "methods_and_checks": ["DFT, for one domain at 0 K, from structures that the learned potential PET-MAD proposed. Each functional has its own relaxations. Against measurements, the static permittivity of stress-free cells in r²SCAN+rVV10 had errors of −31 to +145% (8 values) in HfO2 and its alloys and −11 to +27% (6 values) in ZrO2 and its alloys."], "members": [{"member": "Hf0.5Zr0.5O2", "r²SCAN+rVV10": 16.7, "r²SCAN": 17.2, "PBEsol": 17.5, "LDA": 16.5}, {"member": "HfO2", "r²SCAN+rVV10": 15.8, "r²SCAN": 16.2, "PBEsol": 16.5, "LDA": 15.7}, {"member": "ZrO2", "r²SCAN+rVV10": 17.8, "r²SCAN": 18.2, "PBEsol": 18.4, "LDA": 17.3}], "agreement": {"margin": 0.2, "all methods": {"on_each_member's_sign": {"agree": 3, "disagree": 0}, "on_each_pair's_order": {"agree": 3, "disagree": 0}}, "r²SCAN against r²SCAN+rVV10": {"on_each_member's_sign": {"agree": 3, "disagree": 0}, "on_each_pair's_order": {"agree": 3, "disagree": 0}, "mean_difference": 0.433, "mean_absolute_difference_as_percent_of_the_mean_size": 2.6, "mean_absolute_difference_in_changes_between_members_as_percent_of_their_mean_size": 5.0}, "PBEsol against r²SCAN+rVV10": {"on_each_member's_sign": {"agree": 3, "disagree": 0}, "on_each_pair's_order": {"agree": 3, "disagree": 0}, "mean_difference": 0.7, "mean_absolute_difference_as_percent_of_the_mean_size": 4.2, "mean_absolute_difference_in_changes_between_members_as_percent_of_their_mean_size": 10.0}, "LDA against r²SCAN+rVV10": {"on_each_member's_sign": {"agree": 3, "disagree": 0}, "on_each_pair's_order": {"agree": 3, "disagree": 0}, "mean_difference": -0.267, "mean_absolute_difference_as_percent_of_the_mean_size": 1.6, "mean_absolute_difference_in_changes_between_members_as_percent_of_their_mean_size": 20.0}}}]}